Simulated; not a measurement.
{"formula": "Mg3Bi2", "space_group": "P-3m1", "property": "self-trapping of a carrier as a small polaron", "of": {"carrier": "electron"}, "method": {"name": "r²SCAN+rVV10 supercell at one k-point, searched from several distortions in PBEsol, with the carrier's self-interaction avoided by taking its energy from an orbital of the distorted, neutral cell and its forces from a run with a twentieth of it", "program": "VASP 6.6.1, with our DFT code for the permittivities", "known_error": "In 34 cases in oxides and halides, of which only three were free holes, it agreed with measurement on whether a carrier traps itself."}, "notes": ["A starting distortion around a single atom was calculated for Mg, and for no other element.", "The values leave out spin–orbit coupling.", "The remaining notes are on the crystal's structure and ground state.", "Without spin–orbit coupling, the gap in r²SCAN+rVV10 of a compound of Pb, Bi or Po can be far wider than the real one, as it is in PbTe and Bi₂Te₃.", "With spin–orbit coupling a gap in r²SCAN+rVV10 is usually too narrow, so it needn't be nearer the real one than the gap without."], "values": {"trapping_energy_eV": 0.0}, "structure": {"cell": {"a": 4.647, "c": 7.373}, "sites": [["Mg", "1a", 0, 0, 0], ["Mg", "2d", "1/3", "2/3", 0.3711], ["Bi", "2d", "1/3", "2/3", 0.7773]], "relaxed_in": "r²SCAN+rVV10", "starting_structure": "a calculated one from the Materials Project"}, "ground_state": {"method": "r²SCAN+rVV10", "program": "our DFT code", "energy_above_hull_meV_per_atom": 0, "magnetic_order": "none"}, "notes_on_the_results": {"notes": ["The supercell has 50 atoms, and its images lie 10.9 Å apart. In that cell, at one mean-value k-point, away from Γ, VASP relaxed three starting distortions with PBEsol, in which none bound the electron, and then the likeliest of them with r²SCAN+rVV10. In r²SCAN+rVV10, at that k-point, the undistorted cell's lowest empty orbital is 52% on Bi and 48% on Mg, counting only what lies within spheres about the atoms, which would miss much of it if it is s-like.", "No self-trapped electron was found. From the likeliest starting structure it spread too far to count as localised in both functionals, even when the forces that it exerts on the atoms were artificially increased. So the trapping energy is given as 0. A large polaron, wider than the cell, isn't ruled out.", "The remaining notes are on the crystal's structure and ground state.", "Spin–orbit coupling takes the ground state's density of states at the Fermi level from 0.00 to 0.03 per eV per atom."]}, "run_times": {"this_property": ["Our DFT code, r²SCAN single point, 2 runs (5 atoms): 4 s (75 k-points) and 11 s (320 k-points) on 4 vCPUs (Intel Xeon).", "Our DFT code, r²SCAN single point with band energies, 4 runs (5 atoms, 240 k-points): from 4 s (bands at 4 k-points) to 10 s (bands at 118 k-points) on 4 vCPUs, summing to 24 s.", "Our DFT code, r²SCAN DFPT permittivity and Born charges with their ground state (5 atoms, 75 k-points): 2.3 min on 4 vCPUs (Intel Xeon).", "Our DFT code, r²SCAN DFPT Γ-point phonons with their ground state (5 atoms, 75 k-points): 4.1 min on 4 vCPUs (Intel Xeon)."]}}